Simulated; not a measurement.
{"formula": "TaSbO5", "space_group": "C2/c", "property": "effective masses", "method": {"name": "r²SCAN without spin–orbit coupling or phonons, as the bare bands' conductivity masses, averaged over each edge's carriers at 300 K", "program": "The DFT code and BoltzTraP2 26.3.1", "known_error": "In our tests against HSE06 with spin–orbit coupling, r²SCAN's mean masses were 8% off for the electrons of 12 semiconductors and 13% off for the holes of nine, which were mostly too light."}, "notes": ["A carrier's mass is the harmonic mean over directions.", "The distance to the next band is the least at one k-point, among the states within 0.1 eV of the edge.", "Coordinates of k are in the reciprocal axes of the conventional cell.", "The remaining notes are on the crystal's structure and ground state.", "In a wide-gap oxide of Ti, V, Nb, Ta, Mo or W, the gap in r²SCAN is typically 0 to 15% below the measured edge of absorption, by our tests."], "caution": "The crystal's structure or ground state is in some doubt; see the notes after the results.", "structure": {"cell": {"a": 8.423, "b": 6.19, "c": 7.207, "beta": 115}, "sites": [["Ta", "4e", 0, 0.4673, 0.25], ["Sb", "4a", 0, 0, 0], ["O", "4e", 0, 0.1252, 0.25], ["O", "8f", 0.0129, 0.313, 0.9568], ["O", "8f", 0.2483, 0.4683, 0.3666]], "relaxed_in": "r²SCAN", "starting_structure": "a calculated one from the Alexandria database"}, "values": {"electron_mass_mₑ": 0.7, "electron_masses_by_direction_mₑ": {"at 4° from the normal to the bc plane": 0.5, "at 4° from c": 0.71, "along b": 1.2}, "electron_density_of_states_mass_mₑ": 1.1, "effective_density_of_conduction_states_at_300_K_per_cm3": 3e+19, "conduction_bottom_at": "near k = (0, 0.8, 0)", "distance_to_the_next_conduction_band_eV": 0.61, "hole_mass_mₑ": 1.9, "hole_masses_by_direction_mₑ": {"normal to the bc plane": 1.5, "along b": 1.6, "along c": 3.9}, "hole_density_of_states_mass_mₑ": 2.0, "effective_density_of_valence_states_at_300_K_per_cm3": 7.3e+19, "valence_top_at": "Γ", "distance_to_the_next_valence_band_eV": 0.3}, "ground_state": {"method": "r²SCAN", "program": "dft", "energy_above_hull_meV_per_atom": 13, "magnetic_order": "none"}, "notes_on_the_results": {"notes": ["The remaining notes are on the crystal's structure and ground state.", "The crystal lies 13 meV per atom above another structure of this formula, one from our own calculations in space group Cc."]}, "run_times": {"this_property": ["r²SCAN single point with band energies, 5 runs (14 atoms, 60 k-points): from 6 s (bands at 88 k-points) to 14 s (bands at 320 k-points) on 16 vCPUs (AMD EPYC), summing to 52 s.", "r²SCAN single point with band energies (14 atoms, 60 k-points, bands at 1 k-point): 8 s on 4 vCPUs (AMD EPYC).", "BoltzTraP2, band interpolation and Boltzmann transport (14 atoms, 4 bands, 617 irreducible k-points): 5 s on 4 vCPUs (AMD EPYC).", "Together these used 15 vCPU-minutes."]}}